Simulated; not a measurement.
{"formula": "Ti4ZnN2", "space_group": "Cmcm", "property": "electric field gradients and quadrupole couplings", "method": {"name": "r²SCAN", "program": "dft", "known_error": "In our tests on 74 crystals, 83 quadrupole couplings of various elements lay typically 10% from the measured ones, and within 25% four times in five, though small ones can be far off."}, "notes": ["The gradients are for atoms at rest. Vzz is the tensor's principal value of largest size. A coupling is the size of eQVzz/h, for the isotope's tabulated quadrupole moment Q (Stone, IAEA, INDC(NDS)-0833, 2021). A site's number counts its element's sites in the structure's order."], "caution": "Some of these results are doubtful; see the notes after them.", "structure": {"cell": {"a": 3.081, "b": 10.35, "c": 10.769}, "sites": [["Ti", "4a", 0, 0, 0], ["Ti", "4c", 0, 0.4157, 0.25], ["Ti", "8f", 0, 0.2579, 0.6036], ["Zn", "4c", 0, 0.1111, 0.25], ["N", "8f", 0, 0.3663, 0.0603]], "relaxed_in": "r²SCAN", "starting_structure": "a calculated one from the Alexandria database"}, "values": {"sites": {"Ti1": {"Vzz_1e21_V_per_m2": 2.75, "asymmetry": 0.16, "isotope": "49Ti", "quadrupole_coupling_size_MHz": 16.4, "highest_NQR_line_MHz": 3.51}, "Ti2": {"Vzz_1e21_V_per_m2": 3.73, "asymmetry": 0.19, "isotope": "49Ti", "quadrupole_coupling_size_MHz": 22.3, "highest_NQR_line_MHz": 4.76}, "Ti3": {"Vzz_1e21_V_per_m2": -1.66, "asymmetry": 0.88, "isotope": "49Ti", "quadrupole_coupling_size_MHz": 9.9, "highest_NQR_line_MHz": 1.94}, "Zn": {"Vzz_1e21_V_per_m2": 2.78, "asymmetry": 0.44, "isotope": "67Zn", "quadrupole_coupling_size_MHz": 8.19, "highest_NQR_line_MHz": 2.37}, "N": {"Vzz_1e21_V_per_m2": -0.49, "asymmetry": 0.52, "Vzz_axis": "towards a neighbouring Ti", "isotope": "14N", "quadrupole_coupling_size_MHz": 0.244, "highest_NQR_line_MHz": 0.215}}}, "ground_state": {"method": "r²SCAN", "program": "dft", "energy_above_hull_meV_per_atom": 16, "magnetic_order": "none"}, "notes_on_the_results": {"notes": ["By Löwdin's projections, N's p orbital along the axis of Vzz holds 1.44 electrons, and the two across it 1.42 each on average. These counts move charge from anions to cations, so they compare only between sites with like neighbours, and to about 0.03 electron. In our tests an imbalance of under 0.2 electron followed the gradient poorly.", "At Ti1, Ti2, Ti3 and Zn, a coarser mesh of k-points may change the gradient by up to a quarter, or by 0.04 × 10²¹ V/m² where it is small.", "Where the asymmetry is near 1, Vzz's sign and axis say little."]}, "run_times": {"this_property": ["r²SCAN single point with electric field gradients, 2 runs (14 atoms): 8 s (576 k-points) and 15 s (1,176 k-points) on 16 vCPUs (AMD EPYC).", "r²SCAN single point (14 atoms, 576 k-points): 16 s on 16 vCPUs (AMD EPYC).", "Together these used 10 vCPU-minutes."]}}